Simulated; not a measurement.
{"formula": "Rb2U3SnS8", "space_group": "R3m", "property": "electric field gradients and quadrupole couplings", "method": {"name": "r²SCAN+rVV10", "program": "dft", "known_error": "In our tests on 74 crystals, none a known magnet or with a U, 83 quadrupole couplings lay typically 10% from the measured ones, but small ones can be far off, and in four salts with nearly degenerate d orbitals Fe's Mössbauer splittings were mostly 1.6 to 3 times too large."}, "notes": ["The gradients are for atoms at rest. Vzz is the tensor's principal value of largest size. A coupling is the size of eQVzz/h, for the isotope's tabulated quadrupole moment Q (Stone, IAEA, INDC(NDS)-0833, 2021). A site's number counts its element's sites in the structure's order.", "Spin–orbit coupling is left out, which can move the gradients at and beside U and Sn. In our tests it moved some heavy elements' by next to nothing, and Bi's in Bi₂Se₃ by over half.", "The gradients are those of the magnetic state, whose order, uneven filling of the orbitals or slight distortion can give a site a gradient or an asymmetry that the structure's symmetry forbids. Where it makes a site's atoms differ, the largest is given. An NQR line leaves out the hyperfine field of that order, which would split it.", "The remaining notes are on the crystal's structure and ground state.", "A partly filled 5f shell has several states in r²SCAN, and a calculation can end in one that is up to 0.1 eV per atom above the lowest, with another gap and another ranking of the magnetic orders.", "The ground state's moments on uranium are the spins alone, without the orbital moments that spin–orbit coupling brings. The real moments on uranium, and their order, may be quite different, or they may vanish.", "r²SCAN puts the filled 5f levels of uranium too high and the empty ones too low, so the real gap may be much wider than r²SCAN's.", "The ground state's two gaps alone don't show whether spin–orbit coupling has inverted the bands.", "r²SCAN+rVV10 can choose the wrong magnetic order, or give one to a crystal that really has none."], "caution": "Some of these results are doubtful; see the notes after them.", "structure": {"cell": {"a": 8.094, "c": 23.879}, "sites": [["Rb", "3a", 0, 0, 0], ["Rb", "3a", 0, 0, 0.3605], ["U", "9b", 0.1645, 0.8355, 0.1959], ["Sn", "3a", 0, 0, 0.7542], ["S", "3a", 0, 0, 0.1349], ["S", "3a", 0, 0, 0.5855], ["S", "9b", 0.1637, 0.8363, 0.4662], ["S", "9b", 0.181, 0.819, 0.9212]], "relaxed_in": "r²SCAN+rVV10", "starting_structure": "a calculated one from the Alexandria database"}, "values": {"sites": {"Rb1": {"Vzz_1e21_V_per_m2": -4.89, "asymmetry": 0.0, "Vzz_axis": "along c (towards a neighbouring S)", "isotope": "87Rb", "quadrupole_coupling_size_MHz": 15.8, "highest_NQR_line_MHz": 7.9}, "Rb2": {"Vzz_1e21_V_per_m2": -5.48, "asymmetry": 0.0, "Vzz_axis": "along c", "isotope": "87Rb", "quadrupole_coupling_size_MHz": 17.7, "highest_NQR_line_MHz": 8.84}, "U": {"Vzz_1e21_V_per_m2": null}, "Sn": {"Vzz_1e21_V_per_m2": -8.82, "asymmetry": 0.0}, "S1": {"Vzz_1e21_V_per_m2": -0.57, "asymmetry": 0.0, "isotope": "33S", "quadrupole_coupling_size_MHz": 0.958, "highest_NQR_line_MHz": 0.479}, "S2": {"Vzz_1e21_V_per_m2": 0.35, "asymmetry": 0.0, "isotope": "33S", "quadrupole_coupling_size_MHz": 0.595, "highest_NQR_line_MHz": 0.298}, "S3": {"Vzz_1e21_V_per_m2": 6.39, "asymmetry": 0.17, "isotope": "33S", "quadrupole_coupling_size_MHz": 10.7, "highest_NQR_line_MHz": 5.39}, "S4": {"Vzz_1e21_V_per_m2": 1.08, "asymmetry": 0.87, "isotope": "33S", "quadrupole_coupling_size_MHz": 1.81, "highest_NQR_line_MHz": 1.01}}}, "ground_state": {"method": "r²SCAN+rVV10", "program": "dft", "energy_above_hull_meV_per_atom": 83, "magnetic_order": "ferromagnetic", "kind_of_order_is_decided_in_this_method": false}, "notes_on_the_results": {"notes": ["In 10²¹ V/m², Vzz comes out as −13.6 (asymmetry 0.87) at U. That isn't given as a value, since the f shell may be partly filled, and this calculation can't be relied on for which of its orbitals are filled.", "Where the asymmetry is near 1, Vzz's sign and axis say little.", "The remaining notes are on the crystal's structure and ground state.", "The magnetic order is undecided, since the lowest states are too close to rank with confidence."]}, "run_times": {"this_property": ["r²SCAN+rVV10 single point with electric field gradients (14 atoms, 98 k-points, spin-polarised): 1.7 min on 16 vCPUs (Intel Xeon)."]}}